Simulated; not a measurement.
{"formula": "SrPdGaSn", "space_group": "R3m", "property": "electric field gradients and quadrupole couplings", "method": {"name": "r²SCAN", "program": "our DFT code", "known_error": "In our tests on 74 crystals, 83 quadrupole couplings of various elements lay typically 10% from the measured ones, and within 25% four times in five, though small ones can be far off."}, "notes": ["The gradients are for atoms at rest. Vzz is the tensor's principal value of largest size. A coupling is the size of eQVzz/h, for the isotope's tabulated quadrupole moment Q (Stone, IAEA, INDC(NDS)-0833, 2021).", "Spin–orbit coupling is left out, which can move the gradients at and beside Sn. In our tests it moved some heavy elements' by next to nothing, and Bi's in Bi₂Se₃ by over half.", "The gradient at Pd is what is left of large parts that cancel. In our repeats of gradients over 0.3 × 10²¹ V/m² that passed our other checks, our DFT code's and VASP's sizes differed by over a quarter at 3 of 36 sites of Pd and 12 of 55 of Pt."], "caution": "Some of these results are doubtful; see the notes after them.", "structure": {"cell": {"a": 4.407, "c": 17.721}, "sites": [["Sr", "3a", 0, 0, 0], ["Pd", "3a", 0, 0, 0.1932], ["Ga", "3a", 0, 0, 0.5489], ["Sn", "3a", 0, 0, 0.7965]], "relaxed_in": "r²SCAN", "starting_structure": "a calculated one from the Alexandria database"}, "values": {"sites": {"Sr": {"Vzz_1e21_V_per_m2": -2.88, "asymmetry": 0.0, "isotope": "87Sr", "quadrupole_coupling_size_MHz": 21.2, "highest_NQR_line_MHz": 3.54}, "Pd": {"Vzz_1e21_V_per_m2": 4.14, "asymmetry": 0.0, "isotope": "105Pd", "quadrupole_coupling_size_MHz": 66.1, "highest_NQR_line_MHz": 19.8}, "Ga": {"Vzz_1e21_V_per_m2": 8.26, "asymmetry": 0.0, "Vzz_axis": "along c", "isotope": "69Ga", "quadrupole_coupling_size_MHz": 34.1, "highest_NQR_line_MHz": 17.1}, "Sn": {"Vzz_1e21_V_per_m2": -1.71, "asymmetry": 0.0}}}, "ground_state": {"method": "r²SCAN", "program": "our DFT code", "energy_above_hull_meV_per_atom": 52, "magnetic_order": "none"}, "notes_on_the_results": {"notes": ["By Löwdin's projections, Ga's p orbital along the axis of Vzz holds 0.70 electrons, and the two across it 0.78 each on average. These counts move charge from anions to cations, so they compare only between sites with like neighbours, and to about 0.03 electron. In our tests an imbalance of under 0.2 electron followed the gradient poorly.", "At Sr, Pd and Sn, a coarser mesh of k-points may change the gradient by up to a quarter, or by 0.04 × 10²¹ V/m² where it is small."]}, "run_times": {"this_property": ["Our DFT code, r²SCAN single point with electric field gradients, 2 runs (4 atoms): 16 s (5,324 k-points) and 33 s (12,800 k-points) on 16 vCPUs (AMD EPYC).", "Our DFT code, r²SCAN single point (4 atoms, 2,560 k-points): 36 s on 4 vCPUs (AMD EPYC).", "Together these used 15 vCPU-minutes."]}}